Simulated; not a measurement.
{"formula": "KPbAsF6", "space_group": "P3", "property": "refractive index and optical absorption", "method": {"name": "r²SCAN+rVV10 by independent particles, moved to HSE06's gap, without excitons, local fields, phonons or spin–orbit coupling", "program": "dft", "known_error": "In our tests on 54 crystals with direct gaps over 1.2 eV, it missed the refractive index measured below the gap by 3% on average, while Abbe numbers were about a quarter too high, and absorption near the edge was often only half the measured."}, "notes": ["If p, d or f levels of Pb form a band edge, spin–orbit coupling mixes them, which can brighten a weak or forbidden transition, though not one that parity forbids, and can shrink the spread between polarisations.", "The onsets share the error of HSE06's gap. In our tests on ten halides of Tl or Pb, HSE06 without spin–orbit coupling missed the measured gap by 0.3 eV on average, either way.", "In our tests on five halides of Tl or Pb, HSE06's gap with the coupling was 0.4 to 1.0 eV narrower than the measured one.", "Coordinates of k are in the reciprocal axes of the conventional cell.", "The remaining notes are on the crystal's structure and ground state.", "Without spin–orbit coupling, the gap in r²SCAN+rVV10 of a halide of Tl or Pb is typically about 10% too narrow.", "With spin–orbit coupling a gap in r²SCAN+rVV10 is usually too narrow, so it needn't be nearer the real one than the gap without."], "caution": "Some of these results are doubtful; see the notes after them.", "structure": {"cell": {"a": 6.408, "c": 3.899}, "sites": [["K", "1a", 0, 0, 0], ["Pb", "1b", "1/3", "2/3", 0.3508], ["As", "1c", "2/3", "1/3", 0.5963], ["F", "3d", 0.0657, 0.3978, 0.7495], ["F", "3d", 0.4213, 0.2909, 0.3214]], "relaxed_in": "r²SCAN+rVV10", "starting_structure": "a calculated one from the Alexandria database"}, "values": {"refractive_index_at_long_wavelengths": 1.66, "electronic_permittivity": 2.76, "refractive_index_at_589_nm": 1.68, "refractive_index_at_589_nm_by_polarisation": {"across c": 1.7, "along c": 1.65}, "birefringence_at_long_wavelengths": 0.04, "birefringence_at_589_nm": 0.044, "abbe_number": 45, "onset_of_direct_absorption_at_1_per_μm_eV": 6.68, "onset_above_band_gap_eV": 0.73, "onset_of_direct_absorption_at_10_per_μm_eV": 6.7, "direct_absorption_at_589_nm_per_μm": 0, "efficiency_of_an_ideal_solar_cell_0.5_μm_thick_by_direct_absorption_percent": 0.0}, "ground_state": {"method": "r²SCAN+rVV10", "program": "dft", "energy_above_hull_meV_per_atom": 52, "magnetic_order": "none"}, "notes_on_the_results": {"notes": ["Every transition is moved up by 1.01 eV, which makes the least direct gap 6.68 eV, as in HSE06. The band gap in HSE06 is 5.95 eV, and without phonons nothing is absorbed between the two.", "The transition across r²SCAN+rVV10's least direct gap, at a point near k = (0.25, 0.25, 0), is weak: its Kane energy 2|p|²/m is 0.94 eV, as a mean over polarisations (1.4 across c and 0.00 along c). The first transition at that point whose mean Kane energy is 1 eV or more lies 0.42 eV higher. But absorption is strong just above that gap, so the transition across the least direct gap doesn't describe the edge.", "Some polarisation reaches 1 per μm at 6.68 eV, and at 6.82 eV all of them do, a spread of 0.14 eV. By axis, it is first reached at 6.68 eV across c and 6.82 eV along c.", "Up to 14 eV, the mean ε₂, smoothed by 0.1 eV, has 6 peaks, of which the lowest in energy and the most prominent are 3.9 at 7.2 eV, 4.1 at 7.7 eV, 3.6 at 8.2 eV and 3.7 at 8.8 eV.", "Spin–orbit coupling, which is left out, narrows the least direct gap by 0.45 eV, and may move the onsets by as much."]}, "run_times": {"this_property": ["HSE06 single point with band energies (9 atoms, 36 k-points, bands at 4 k-points): 18 s on 16 vCPUs (Intel Xeon).", "r²SCAN+rVV10 single point with independent-particle optics (9 atoms, 144 k-points, 72 bands, k·p interpolation between the k-points): 66 s on 4 vCPUs (Intel Xeon).", "r²SCAN+rVV10 single point with independent-particle optics (9 atoms, 144 k-points, 1 k-point for the optics, 21 empty bands): 25 s on 4 vCPUs (Intel Xeon).", "Together these used 11 vCPU-minutes."]}}